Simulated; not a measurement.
{"formula": "Bi2TeS2", "space_group": "R3m", "property": "point defect", "of": {"defect": "Fe on Bi's site", "site": ["Bi", "3a", 0, 0, 0]}, "method": {"name": "r²SCAN+rVV10 supercell at one k-point, searched from several starting structures in PBEsol, corrected for its size, and set against HSE06's band edges", "program": "VASP 6.6.1, with our DFT code for the band edges and the permittivity, and pydefect 0.10.1 for the correction", "known_error": "Twenty-nine levels of Ti to Cu, nearly all in tetrahedral semiconductors, were 0.2 eV from measured ones on average, but both in gaps of over 3.5 eV were 0.8 too high; formation energies were 0.5 eV off for Schottky and Frenkel pairs, nearly all in halides, and a like calculation of neutral oxygen vacancies was 0.8 eV off."}, "notes": ["Charges from +3 to −3 were calculated, in a supercell of 50 atoms whose images lie 10.9 Å apart. There, at one mean-value k-point, away from Γ, VASP relaxed 36 defect structures with PBEsol, and then, with r²SCAN+rVV10, the best at each charge that the defect held. A relaxation stops, often at its first step in the second functional, once it is predicted to gain under 4 meV more in the first or 8 meV in the second, and that gain is counted. One that runs out of steps may have up to 50 meV left. The size correction (after Kumagai and Oba) uses a static permittivity of 14 to 89 by axis. Of two sites it is on the one that is lowest at a charge of −1, by 0.48 eV in PBEsol. Its other charges were started only there, and on another site its levels may differ.", "The remaining notes are on the crystal's structure and ground state.", "The ground state's two gaps alone don't show whether spin–orbit coupling has inverted the bands.", "Without spin–orbit coupling, the gap in r²SCAN+rVV10 of a compound of Pb, Bi or Po can be far wider than the real one, as it is in PbTe and Bi₂Te₃.", "With spin–orbit coupling a gap in r²SCAN+rVV10 is usually too narrow, unless the bands are inverted, so it needn't be nearer the real one than the gap without."], "structure": {"cell": {"a": 4.135, "c": 29.173}, "sites": [["Bi", "3a", 0, 0, 0], ["Bi", "3a", 0, 0, 0.2097], ["Te", "3a", 0, 0, 0.3957], ["S", "3a", 0, 0, 0.6035], ["S", "3a", 0, 0, 0.829]], "relaxed_in": "r²SCAN+rVV10", "starting_structure": "a calculated one, made by putting other elements into a structure from the Materials Project or the Crystallography Open Database and relaxing it with the learned potential PET-OMat"}, "values": {"host_band_gap_eV": 1.16, "stable_charges": [3, 2, 1, 0, -1], "transition_levels": [{"charges": "+3/+2", "above_valence_band_eV": 0.2, "below_conduction_band_eV": 0.96}, {"charges": "+2/+1", "above_valence_band_eV": 0.23, "below_conduction_band_eV": 0.93}, {"charges": "+1/0", "above_valence_band_eV": 0.26, "below_conduction_band_eV": 0.89}, {"charges": "0/-1", "above_valence_band_eV": 0.88, "below_conduction_band_eV": 0.27}], "formation_energy_with_fermi_level_at_valence_band_top_eV": {"+3": 0.42, "+2": 0.62, "+1": 0.85, "0": 1.11, "-1": 1.99}, "formation_energy_with_fermi_level_in_mid_gap_eV": 1.11, "growth_for_these_energies": {"favours_the_defect": "most", "chemical_potentials_from_elements_at_0_K_eV": {"Fe": -0.44, "Bi": -0.18}, "in_equilibrium_with": ["the phases into which the crystal would decompose, in its place", "solid Bi₂S₃ from the Materials Project", "solid FeS₂ from the Materials Project", "solid Fe₃S₄ from the Materials Project"]}, "unpaired_electrons": {"+3": 4, "+2": 3, "+1": null, "0": 5, "-1": 4}, "capture_of_a_carrier": {"charge_before": -1, "captures": "hole", "zero_phonon_line_eV": 0.88, "relaxation_energy_eV": 0.17, "mean_phonon_energy_meV": 21, "huang_rhys_factor": 8.3, "classical_barrier_to_nonradiative_capture_eV": 0.74, "emission_peak_if_radiative_eV": 0.71, "emission_width_at_300_K_eV": 0.23}}, "ground_state": {"method": "r²SCAN+rVV10", "program": "our DFT code", "energy_above_hull_meV_per_atom": 21, "magnetic_order": "none"}, "notes_on_the_results": {"notes": ["Aligned by the mean electrostatic potential, HSE06's valence-band top lies 0.18 eV below r²SCAN+rVV10's, and its conduction-band bottom 0.06 eV above r²SCAN+rVV10's, whose gap is 0.92 eV with the supercell's settings. These values leave out spin–orbit coupling, which narrows the ground state's gap by 0.73 eV. Unless it is said below, a deep level stays put while those edges move, so its depth changes by that edge's shift.", "At a charge of −1, with four unpaired electrons and 91% of the atoms' spin on one Fe, it has 3 S at 2.51 to 2.59 Å and 3 Te at 2.88 to 2.91 Å, where Bi had 3 Te at 3.00 Å and 3 S at 3.02 Å, and lies 0.3 Å off the site. At a charge of 0, with five unpaired electrons and 83% of the atoms' spin on one Fe, it has 3 S at 2.46 Å and 3 Te at 2.91 to 2.93 Å, where Bi had 3 Te at 3.00 Å and 3 S at 3.02 Å, and lies 0.4 Å off the site. At a charge of +1, with four unpaired electrons and 85% of the atoms' spin on one Fe, it has 3 S at 2.32 to 2.45 Å and 3 Te at 2.80 to 2.95 Å, where Bi had 3 Te at 3.00 Å and 3 S at 3.02 Å, and lies 0.4 Å off the site. At a charge of +2, with three unpaired electrons and 80% of the atoms' spin on one Fe, it has 3 S at 2.33 Å and 3 Te at 2.83 Å, where Bi had 3 Te at 3.00 Å and 3 S at 3.02 Å, and lies 0.4 Å off the site. At a charge of +3, with four unpaired electrons and 83% of the atoms' spin on one Fe, it has 3 S at 2.33 to 2.38 Å and 3 Te at 2.80 to 3.01 Å, where Bi had 3 Te at 3.00 Å and 3 S at 3.02 Å, and lies 0.6 Å off the site, and one Te atom has moved 0.8 Å towards the defect's site, and two Te have formed a bond of 2.79 Å.", "These energies put the crystal 21 meV per atom above its competing phases of other formulas, which is within the functional's error, so it is taken as level with them, which narrows the chemical potentials' range or fixes them.", "At a charge of −1 the defect can capture a hole from the valence-band top, which frees 0.88 eV. The atoms then move, by 2.2 amu^½ Å in mass-weighted distance, and give 0.17 eV to phonons, so the emission peaks at 0.71 eV. Of that relaxation, 0.09 eV is the correction for the cell's size, mostly for the ions' polarisation beyond it. The motion and its forces are only those within the cell. By the forces that set off that motion, the phonons' mean energy is 21 meV, and so the Huang–Rhys factor is 8.3. That makes the band 0.14 eV wide at half its height in the cold, and 0.23 eV at 300 K. The two states' parabolas cross 0.74 eV up, which is the classical barrier to capture without light. Any error in HSE06's gap passes into these energies. Stiff modes rule the phonons' mean energy, so the Huang–Rhys factor is a lower bound. This isn't the light of a transition within Fe's own d or f shells, which wasn't calculated. In our tests in GaN, this method's emission peaks were 0.15 to 0.9 eV too low.", "Where Fe has a partly filled d or f shell, its levels are less sure, since r²SCAN misplaces such a shell. The spin isn't settled, since with two unpaired electrons the charge of +1 lies only about 0.13 eV higher than with four. That near the valence-band top, and at so high a charge, (+3/+2) and (+2/+1) may not lie in the gap at all, given the error of the correction for the cell's size.", "The charges +2 and +1 are stable by 0.02 eV at most, which is within this method's error, so they may not all be stable. Only the nearest neighbours are listed, so longer bonds may be left out."]}, "run_times": {"this_property": ["Our DFT code, r²SCAN single point, 2 runs (5 atoms): 4 s (100 k-points) and 9 s (338 k-points) on 4 vCPUs.", "Our DFT code, r²SCAN single point with band energies, 3 runs (5 atoms): from 5 s (200 k-points, bands at 7 k-points) to 20 s (200 k-points, bands at 104 k-points) on 4 vCPUs (Intel Xeon), summing to 31 s.", "Our DFT code, HSE06 single point with band energies (5 atoms, 121 k-points, bands at 4 k-points): 70 s on 16 vCPUs (Intel Xeon).", "Our DFT code, r²SCAN DFPT Γ-point phonons, permittivity and Born charges with their ground state (5 atoms, 200 k-points, 675-point k-mesh for the density and further k-points of its own for the field's response): 1.7 min on 4 vCPUs (AMD EPYC).", "pydefect, finite-size charge corrections, 43 runs: 1 to 4 s each on 4 vCPUs, summing to 1.8 min.", "Its runs, timed or not, include those on the perfect crystal, and any on an element, but not those behind its hull of competing phases."]}}